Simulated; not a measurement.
{"formula": "SrCu2O3", "space_group": "Cmmm", "property": "phonon spectrum", "method": {"name": "harmonic phonons by finite displacements in r²SCAN", "program": "The DFT code for the forces and phonopy 4.13 for the interpolation, with our own scripts for the force constants and sums", "known_error": "In our tests of r²SCAN on magnetic insulators, mostly with a U, the highest optical frequency at Γ, without any longitudinal shift, was typically 1% from the measured one and at worst 35% (17 crystals), and the entropy, which lacks the spins' part, up to 22% too low (4)."}, "notes": ["The force constants are from frozen waves at 9 distinct wavevectors, on a superlattice that is at least 10 Å across.", "In its magnetic state the force constants repeat in a cell 2 times the primitive one, in which modes are counted.", "The LO–TO splitting is from Born charges and ε∞ found by perturbation theory with PBEsol+U, on the crystal as relaxed in PBEsol+U, with a U of 7 eV on Cu, so the longitudinal modes and the highest frequency are less sure than the rest.", "The modes are counted in a larger cell than the crystal's primitive one, and each wave holds several of the crystal's own. So Γ, the zone's boundary and a wave that doubles the cell are here the larger cell's, and no frequency counts as the crystal's value at one of those.", "The sums over the modes are given whether or not the crystal survives to each temperature, and leave out anharmonicity, thermal expansion and the spins' part.", "An instability between the calculated wavevectors could be missed, as could a weak one to a uniform strain.", "The Debye temperature is that of a Debye spectrum with the same mean frequency, and can lie far from the usual one, which rests on the sound waves.", "Wavevectors q are in the reciprocal axes of the conventional cell.", "The remaining notes are on the crystal's structure and ground state.", "The measured crystal that matches it was made under high pressure, and may be only metastable at normal pressure.", "r²SCAN can choose the wrong magnetic order, or give one to a crystal that really has none."], "caution": "The crystal's structure or ground state is in some doubt; see the notes after the results.", "structure": {"cell": {"a": 3.919, "b": 11.526, "c": 3.505}, "sites": [["Sr", "2a", 0, 0, 0], ["Cu", "4j", 0, 0.3347, 0.5], ["O", "2c", 0.5, 0, 0.5], ["O", "4j", 0, 0.1703, 0.5]], "relaxed_in": "r²SCAN", "starting_structure": "a calculated one from the Materials Project"}, "values": {"has_imaginary_modes": false, "highest_frequency_cm-1": 665, "dispersion_in_the_larger_cell_cm-1": {"(ζ, 0, 0)": {"ζ = 0": [0, 0, 0, 32, 92, 102, 123, 128, 135, 141, 148, 156, 165, 169, 189, 207, 209, 211, 211, 222, 244, 265, 272, 305, 311, 326, 491, 507, 526, 542, 550, 554, 563, 599, 601, 643], "ζ = 1/4*": [48, 74, 86, 99, 116, 123, 127, 135, 136, 148, 159, 163, 174, 184, 185, 193, 208, 214, 245, 249, 262, 266, 269, 287, 328, 338, 420, 455, 495, 496, 535, 542, 562, 590, 615, 627], "ζ = 1/2": [91, 91, 116, 117, 125, 125, 128, 129, 159, 160, 170, 170, 183, 187, 202, 202, 227, 229, 238, 238, 285, 291, 293, 297, 338, 339, 397, 397, 447, 449, 526, 529, 564, 567, 605, 607]}, "(0, ζ, 0)": {"ζ = 0": [0, 0, 0, 32, 92, 102, 123, 128, 135, 141, 148, 150, 165, 188, 189, 207, 209, 211, 211, 222, 244, 265, 272, 305, 307, 311, 491, 499, 507, 542, 550, 550, 554, 599, 643, 665], "ζ = 1/4*": [13, 30, 31, 53, 88, 95, 115, 136, 137, 139, 141, 149, 170, 187, 187, 193, 209, 210, 213, 222, 261, 267, 271, 302, 307, 307, 492, 498, 511, 536, 550, 553, 559, 593, 645, 661], "ζ = 1/2": [23, 23, 61, 61, 102, 102, 103, 103, 142, 142, 144, 144, 179, 179, 185, 185, 209, 209, 218, 218, 269, 269, 285, 285, 307, 307, 495, 495, 524, 524, 552, 552, 577, 577, 652, 652]}, "(0, 0, ζ)": {"ζ = 0": [0, 0, 0, 32, 92, 102, 127, 128, 135, 141, 148, 150, 169, 186, 189, 207, 209, 211, 211, 222, 244, 265, 305, 307, 311, 367, 491, 499, 507, 526, 542, 550, 554, 599, 601, 643], "ζ = 1/4*": [41, 54, 81, 81, 97, 109, 124, 125, 138, 144, 149, 162, 175, 205, 213, 221, 226, 234, 240, 242, 276, 286, 303, 313, 315, 370, 490, 498, 500, 526, 527, 548, 553, 568, 594, 632], "ζ = 1/2": [52, 83, 88, 95, 99, 106, 121, 121, 124, 145, 151, 166, 201, 214, 220, 227, 242, 251, 261, 262, 300, 300, 324, 327, 329, 354, 487, 497, 500, 524, 529, 545, 545, 551, 595, 629]}}, "density_of_states": {"bin_width_cm-1": 40, "percent_of_modes": [0, 3, 10, 15, 10, 10, 11, 8, 4, 0, 3, 4, 3, 9, 3, 5, 0]}, "mean_frequency_cm-1": 287, "mean_frequency_by_element_cm-1": {"Sr": 140, "Cu": 220, "O": 381}, "debye_temperature_of_the_mean_frequency_K": 551, "widest_gap_cm-1": 24, "branch_groups": [{"branches": 26, "range_cm-1": [0, 371], "kinetic_energy_percent": {"Cu": 42, "O": 35, "Sr": 23}}, {"branches": 10, "range_cm-1": [395, 665], "kinetic_energy_percent": {"O": 88, "Cu": 11}}], "zero_point_energy_meV_per_atom": 53.4, "vibrational_free_energy_meV_per_atom": {"50 K": 53, "100 K": 51, "200 K": 40, "298 K": 19, "600 K": -81, "1000 K": -272}, "vibrational_entropy_J_per_K_mol_atoms": {"50 K": 1.6, "100 K": 6.3, "200 K": 15.9, "298 K": 23.6, "600 K": 39.3, "1000 K": 51.7}, "isochoric_heat_capacity_J_per_K_mol_atoms": {"50 K": 3.8, "100 K": 10.2, "200 K": 17.5, "298 K": 20.7, "600 K": 23.7, "1000 K": 24.5}, "isochoric_specific_heat_at_298_K_J_per_g_K": 0.474, "mean_on_site_force_constant_N_per_m": {"Sr": 113, "Cu": 239, "O": 160}, "rms_displacement_along_one_axis_at_298_K_Å": {"Sr": 0.081, "Cu": 0.079, "O": 0.092}, "rms_displacement_along_one_axis_at_0_K_Å": {"Sr": 0.039, "Cu": 0.04, "O": 0.06}, "rms_displacement_by_axis_at_298_K_Å": {"Sr": {"a": 0.075, "b": 0.087, "c": 0.081}, "Cu": {"a": 0.062, "b": 0.062, "c": 0.105}, "O": {"a": 0.076, "b": 0.071, "c": 0.12}}}, "measured": ["Measured: Debye temperature 400 K (calorimetric, approximate value, low-temperature specific heat)."], "ground_state": {"method": "r²SCAN", "program": "dft", "energy_above_hull_meV_per_atom": 8, "magnetic_order": "antiferromagnetic"}, "notes_on_the_results": {"notes": ["At Γ the optical modes are at 32, 92, 102, 123, 128, 135, 141, 148, 150, 165, 169, 189, 207, 209, 211, 211, 222, 244, 265, 272, 305, 307, 311, 491, 499, 507, 526, 542, 550, 554, 599, 601 and 643 cm⁻¹. That is without the field of a longitudinal wave, with which the highest is 665 cm⁻¹.", "On the zone's boundary, where a wave doubles the cell, the lowest mode at each point is 23 cm⁻¹ at q = (0, 1/2, 0), 52 cm⁻¹ at q = (0, 0, 1/2), 65 cm⁻¹ at q = (0, 1/2, 1/2), 91 cm⁻¹ at q = (1/2, 0, 0), 92 cm⁻¹ at q = (1/2, 1/2, 0), 94 cm⁻¹ at q = (1/2, 1/2, 1/2) and 97 cm⁻¹ at q = (1/2, 0, 1/2). The softest has 43% of its kinetic energy on Cu, 37% on Sr and 20% on O, and moves the atoms mostly along c. O moves furthest.", "The forces are those of its calculated antiferromagnetic order at 0 K.", "The dispersion's lines are in the reciprocal axes of the conventional cell, and run from Γ up to the wave that doubles the cell in which modes are counted, so each point also has the modes that are folded onto it. A point with * is interpolated, which is least sure for the lowest branches, and can make a real mode imaginary. At ζ = 0 the longitudinal modes have their shift for that direction.", "The remaining notes are on the crystal's structure and ground state.", "The crystal's relaxation began in space group Pmmn with 12 atoms in the primitive cell, and ended within 0.03 Å of the higher symmetry of space group Cmmm.", "Without a U, the gap in r²SCAN of a compound with moments on an open d shell can be several times too narrow."]}, "run_times": {"this_property": ["r²SCAN single point, 55 runs (spin-polarised): from 15 s (24 atoms, 72 k-points) to 76 s (48 atoms, 36 k-points) on 16 vCPUs, summing to 41 min.", "r²SCAN single point, 18 runs (96 atoms, 18 k-points, spin-polarised): 84 s to 2.0 min each on 16 vCPUs (AMD EPYC), summing to 31 min.", "PBEsol+U single point, 4 runs (24 atoms, spin-polarised): from 10 s (16 k-points, light settings) to 16 s (30 k-points) on 4 vCPUs (AMD EPYC), summing to 50 s.", "PBEsol+U search for the lowest filling of the orbitals, 2 runs (24 atoms, spin-polarised, light settings): 9 s (12 k-points) and 17 s (8 k-points) on 4 vCPUs (AMD EPYC).", "PBEsol+U relaxation, 2 runs (24 atoms, spin-polarised): 19 s (112 k-points, 2 steps) and 21 s (30 k-points, 7 steps) on 16 vCPUs (AMD EPYC).", "PBEsol+U single point with band energies, 5 runs (24 atoms, 112 k-points, spin-polarised): from 16 s (bands at 27 k-points) to 34 s (bands at 84 k-points) on 16 vCPUs (AMD EPYC), summing to 2.3 min.", "PBEsol+U DFPT permittivity and Born charges with their ground state (24 atoms, 72 k-points, 480-point k-mesh for the field's response in a reduced basis, spin-polarised): 16 min on 32 vCPUs (Intel Xeon).", "phonopy, phonon spectrum and thermal properties from given force constants (12 atoms): 2 s on 4 vCPUs (AMD EPYC).", "phonopy, phonon density of states from given force constants (12 atoms): 2 s on 4 vCPUs (AMD EPYC).", "phonopy, phonon dispersion from given force constants (12 atoms): 1 s on 4 vCPUs (AMD EPYC).", "Together these used 29 vCPU-hours."]}}